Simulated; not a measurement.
{"formula": "La2Ir3AuSi4", "space_group": "P-4m2", "property": "Mössbauer parameters", "of": {"nucleus": "193Ir"}, "method": {"name": "r²SCAN", "program": "dft", "known_error": "These runs use's own PAW data, which differ from the ground state's."}, "notes": ["Spin–orbit coupling is left out, which can move the gradients at and beside Ir and Au. In our tests it moved some heavy elements' by next to nothing, and Bi's in Bi₂Se₃ by over half.", "Where the asymmetry is near 1, the signs and Vzz's axis say little."], "caution": "Some of these results are doubtful; see the notes after them.", "structure": {"cell": {"a": 4.267, "c": 9.962}, "sites": [["La", "2g", 0, 0.5, 0.2598], ["Ir", "1a", 0, 0, 0], ["Ir", "2g", 0, 0.5, 0.6218], ["Au", "1b", 0.5, 0.5, 0], ["Si", "1c", 0.5, 0.5, 0.5], ["Si", "1d", 0, 0, 0.5], ["Si", "2g", 0, 0.5, 0.8627]], "relaxed_in": "r²SCAN", "starting_structure": "a calculated one from the Alexandria database"}, "values": {"sites": {"Ir1": {"isomer_shift_mm_per_s": -0.03, "quadrupole_splitting_mm_per_s": -1.89, "Vzz_1e21_V_per_m2": -12.2, "asymmetry": 0, "Vzz_axis": "along c"}, "Ir2": {"isomer_shift_mm_per_s": 1.08, "quadrupole_splitting_mm_per_s": 0.31, "Vzz_1e21_V_per_m2": 1.76, "asymmetry": 0.98}}, "mean_isomer_shift_mm_per_s": 0.71}, "ground_state": {"method": "r²SCAN", "program": "dft", "energy_above_hull_meV_per_atom": 71, "magnetic_order": "none"}, "notes_on_the_results": {"notes": ["The parameters are for atoms at rest. Velocities are for the γ ray of 73 keV. The splitting has the sign of eQVzz, for the ground level's tabulated quadrupole moment Q of +751 mb (Stone, IAEA, INDC(NDS)-0833, 2021). A site's number counts its element's sites in the structure's order.", "At Ir2, a coarser mesh of k-points changes the quadrupole splitting by 0.02 mm/s.", "At Ir2 the asymmetry is so near 1 that the quadrupole splitting and Vzz have no sign.", "By Löwdin's projections in the DFT code, Ir1's d orbitals hold 8.13 electrons, and dxy + dx²−y² − (dxz + dyz)/2 − dz² is −0.14, with z along the axis of Vzz; Ir2's d orbitals hold 8.10 electrons, and dxy + dx²−y² − (dxz + dyz)/2 − dz² is +0.03, with z along the axis of Vzz. These counts move charge from anions to cations, so they compare only between sites with like neighbours, and to about 0.03 electron. A positive imbalance makes Vzz more positive, but uneven p orbitals, which aren't counted, often outweigh it.", "The isomer shift is against Ir metal, from the density at the nucleus by a straight line that is fitted to the measured shifts of 7 sites. So few sites make the known error itself unsure, and five of them are complex ions, which we calculated in salts of our own choice."]}, "run_times": {"this_property": ["r²SCAN single point with electric field gradients (10 atoms, 2,250 k-points): 2.7 min on 4 vCPUs (Intel Xeon).", "r²SCAN single point with electric field gradients on a coarser k-mesh as a check (10 atoms, 1,024 k-points): 66 s on 4 vCPUs (Intel Xeon).", "r²SCAN single point (10 atoms, 486 k-points): 31 s on 4 vCPUs (AMD EPYC).", "Together these used 17 vCPU-minutes."]}}